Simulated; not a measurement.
{"formula": "MnTa2O6", "space_group": "P2/c", "property": "magnetic ground state among collinear orders", "method": {"name": "r²SCAN+U (U = 1.7 eV on Mn)", "program": "dft", "known_error": "On oxides and halides with a U in our tests, it told rightly whether a magnet has a net moment or is an antiferromagnet in 158 of 184, missed measured ordered moments by 0.3 μB on average, and gave an order to 10 of 11 that really have none. Its competing phases and elements may have used any of our builds. Put on one zero, their energies agreed within 0.13 meV per atom in nine of ten, but about one magnetic run in fifty ended in another state."}, "notes": ["The moments are spins alone, and a site's is that within a sphere whose radius is about 0.4 of its atom's shortest bond.", "The values with spin–orbit coupling rest on a further run, with no atom moved and the spins started along c. All the others leave it out.", "In our tests on oxides of divalent Mn or Ni, the gap in r²SCAN with a U was mostly too narrow, by up to 1.8 eV."], "caution": "Some of these results are doubtful; see the notes after them.", "structure": {"cell": {"a": 7.068, "b": 5.748, "c": 10.759, "beta": 104.7}, "sites": [["Mn", "4g", 0.1532, 0.1839, 0.0812], ["Ta", "2e", 0, 0.6867, 0.25], ["Ta", "2f", 0.5, 0.8508, 0.25], ["Ta", "4g", 0.3362, 0.3341, 0.422], ["O", "4g", 0.0142, 0.1139, 0.8861], ["O", "4g", 0.0618, 0.4035, 0.379], ["O", "4g", 0.3001, 0.3676, 0.7806], ["O", "4g", 0.3331, 0.1168, 0.2832], ["O", "4g", 0.3619, 0.1289, 0.5648], ["O", "4g", 0.3816, 0.3959, 0.0496]], "relaxed_in": "r²SCAN+U (U = 1.7 eV on Mn)", "starting_structure": "a calculated one from the Materials Project"}, "values": {"magnetic_order": "antiferromagnetic", "kind_of_order_is_decided_in_this_method": true, "net_moment_μB_per_formula_unit": 0.0, "site_moments_μB": {"Mn": [4.18, -4.18]}, "with_spin_orbit": {"sizes_of_spin_moments_μB": {"Mn": 4.18}}, "without_it_on_the_same_k_points": {"sizes_of_spin_moments_μB": {"Mn": 4.18}}, "list_of_orders": [{"order": "spins opposed in none of the Mn–Mn pairs at 3.21 Å, none at 4.36 Å and all at 4.68 Å", "energy_meV_per_magnetic_atom": -4.0}, {"order": "the ground state's order (spins opposed in all of the Mn–Mn pairs at 3.21 Å, all at 4.36 Å and all at 4.68 Å)", "energy_meV_per_magnetic_atom": -3.5}, {"order": "spins opposed in all of the Mn–Mn pairs at 3.21 Å, none at 4.36 Å and none at 4.68 Å", "energy_meV_per_magnetic_atom": -3.4}, {"order": "spins opposed in all of the Mn–Mn pairs at 3.21 Å, none at 4.36 Å and all at 4.68 Å", "energy_meV_per_magnetic_atom": -3.4}, {"order": "parallel spins", "energy_meV_per_magnetic_atom": 0}]}, "ground_state": {"method": "r²SCAN+U", "program": "dft", "energy_above_hull_meV_per_atom": 22}, "notes_on_the_results": {"notes": ["By their coarse meshes of k-points, the list's energies can be several meV off.", "The crystal lies 22 meV per atom above another structure of this formula, a measured one (COD 8103683) in space group Pbcn.", "Spins are opposed in all of the Mn–Mn pairs at 3.21 Å and in all at 4.36 Å. The spins form alternating (100) layers, 2.1 to 4.7 Å apart.", "No state is clearly lower than this one, of those found from 17 collinear starts. The list's distances and energies, per Mn, are from rougher runs with fewer k-points, on the structure relaxed from parallel spins. With the full k-points, and relaxed only where that promised a gain, this state lies 3.5 meV per Mn below parallel spins. Relaxing this order promised next to no gain, so its structure is the one to which the parallel start relaxed. The list leaves out further states, from −3.3 up."]}}